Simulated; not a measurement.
{"formula": "TiNb3V", "space_group": "P2_1/m", "property": "electric field gradients and quadrupole couplings", "method": {"name": "r²SCAN", "program": "dft", "known_error": "In our tests on 74 crystals, none a known magnet or with a U, 83 quadrupole couplings lay typically 10% from the measured ones, but small ones can be far off, and in four salts with nearly degenerate d orbitals Fe's Mössbauer splittings were mostly 1.6 to 3 times too large."}, "notes": ["The gradients are for atoms at rest. Vzz is the tensor's principal value of largest size. A coupling is the size of eQVzz/h, for the isotope's tabulated quadrupole moment Q (Stone, IAEA, INDC(NDS)-0833, 2021). A site's number counts its element's sites in the structure's order.", "The gradients are those of the magnetic state, whose order, uneven filling of the orbitals or slight distortion can give a site a gradient or an asymmetry that the structure's symmetry forbids. Where it makes a site's atoms differ, the largest is given. An NQR line leaves out the hyperfine field of that order, which would split it.", "The remaining notes are on the crystal's structure and ground state.", "r²SCAN can give a metal moments that are too large, or that the real one lacks, and can choose the wrong order."], "caution": "Some of these results are doubtful; see the notes after them.", "structure": {"cell": {"a": 2.822, "b": 4.501, "c": 13.476, "beta": 92.39}, "sites": [["Ti", "2e", 0.2446, 0.25, 0.2561], ["Nb", "2e", 0.4183, 0.25, 0.8425], ["Nb", "2e", 0.6533, 0.25, 0.4497], ["Nb", "2e", 0.8455, 0.25, 0.0524], ["V", "2e", 0.0697, 0.25, 0.6479]], "relaxed_in": "r²SCAN", "starting_structure": "a calculated one from the Alexandria database"}, "values": {"sites": {"Ti": {"Vzz_1e21_V_per_m2": 0.33, "asymmetry": 0.98, "isotope": "49Ti", "quadrupole_coupling_size_MHz": 1.98, "highest_NQR_line_MHz": 0.38}, "Nb1": {"Vzz_1e21_V_per_m2": -3.12, "asymmetry": 0.47, "Vzz_axis": "at 17° to its shortest bond (to V)", "isotope": "93Nb", "quadrupole_coupling_size_MHz": 24.1, "highest_NQR_line_MHz": 3.95}, "Nb2": {"Vzz_1e21_V_per_m2": 2.21, "asymmetry": 0.53, "Vzz_axis": "along b", "isotope": "93Nb", "quadrupole_coupling_size_MHz": 17.1, "highest_NQR_line_MHz": 2.78}, "Nb3": {"Vzz_1e21_V_per_m2": -4.24, "asymmetry": 0.03, "Vzz_axis": "along its bonds to Nb and Ti", "isotope": "93Nb", "quadrupole_coupling_size_MHz": 32.8, "highest_NQR_line_MHz": 5.46}, "V": {"Vzz_1e21_V_per_m2": 0.59, "asymmetry": 0.98, "isotope": "51V", "quadrupole_coupling_size_MHz": 0.742, "highest_NQR_line_MHz": 0.143}}}, "ground_state": {"method": "r²SCAN", "program": "dft", "energy_above_hull_meV_per_atom": 48, "magnetic_order": "antiferromagnetic"}, "notes_on_the_results": {"notes": ["By Löwdin's projections, Nb1's d orbitals hold 4.49 electrons, and dxy + dx²−y² − (dxz + dyz)/2 − dz² is +0.08, with z along the axis of Vzz; Nb2's d orbitals hold 4.52 electrons, and dxy + dx²−y² − (dxz + dyz)/2 − dz² is −0.03, with z along the axis of Vzz; Nb3's d orbitals hold 4.42 electrons, and dxy + dx²−y² − (dxz + dyz)/2 − dz² is +0.08, with z along the axis of Vzz. These counts move charge from anions to cations, so they compare only between sites with like neighbours, and to about 0.03 electron. A positive imbalance makes Vzz more positive, but uneven p orbitals, which aren't counted, often outweigh it.", "At Ti and V, a coarser mesh of k-points may change the gradient by up to a quarter, or by 0.04 × 10²¹ V/m² where it is small.", "Where the asymmetry is near 1, Vzz's sign and axis say little.", "The remaining notes are on the crystal's structure and ground state.", "Against the structure on which the magnetic orders were first compared, the lowest one's relaxation strains the crystal by up to 1.2% and shifts atoms by up to 0.04 Å."]}, "run_times": {"this_property": ["r²SCAN single point with electric field gradients, 2 runs (20 atoms, spin-polarised): 2.8 min (288 k-points) and 4.7 min (576 k-points) on 16 vCPUs (Intel Xeon).", "r²SCAN single point (20 atoms, 280 k-points, spin-polarised): 4.0 min on 16 vCPUs (Intel Xeon).", "Together these used 3.1 vCPU-hours."]}}